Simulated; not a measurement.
{"formula": "KGdMo2O8", "space_group": "P-1", "property": "electronic permittivity and Born charges", "method": {"name": "HSE06 perturbation theory, with the ions held, on the structure from r²SCAN, in its magnetic order", "program": "dft", "known_error": "In our tests of HSE06 on 15 magnetic insulators, beside four in which it gave no value or didn't finish, the electronic permittivity was typically 6% from the measured one, and no crystal's mean error was much over 10%, except in two compounds of Eu, whose values were 20 and 51% too high."}, "notes": ["The indices and the reflectance, at normal incidence, hold well below the gap and above the vibrations, and the polarisability is by Clausius and Mossotti's relation. A single permittivity is a mean over directions, and the single index and the reflectance follow from the mean electronic permittivity. The principal indices are listed lowest first, and the birefringence is their spread.", "Tensors have x along a and y in the plane of a and b, and a Born tensor is that of the atom at its site's listed position, with a row for each direction of the field. An element's sites are numbered in the structure's order.", "The structure's stability wasn't tested in HSE06.", "The remaining notes are on the crystal's structure and ground state.", "In a wide-gap oxide of Ti, V, Nb, Ta, Mo or W, the gap in r²SCAN is typically 0 to 15% below the measured edge of absorption, by our tests.", "r²SCAN can choose the wrong magnetic order, or give one to a crystal that really has none."], "caution": "The crystal's structure or ground state is in some doubt; see the notes after the results.", "values": {"electronic_permittivity": 3.43, "refractive_index": 1.85, "principal_refractive_indices": [1.8, 1.869, 1.889], "birefringence": 0.089, "reflectance_below_the_gap": 0.089, "electronic_polarisability_Å3_per_formula_unit": 18.5, "electronic_permittivity_tensor": [[3.56, 0, -0.05], [0, 3.49, -0.01], [-0.05, -0.01, 3.25]], "born_charges_e": [{"site": "K", "mean": 1.44, "tensor": [[1.28, 0.04, 0.07], [-0.02, 1.28, 0.08], [-0.11, 0.06, 1.76]]}, {"site": "Gd", "mean": 4.24, "tensor": [[4.91, 0.08, -0.07], [-0.2, 4.25, 0.09], [-0.21, 0.14, 3.56]]}, {"site": "Mo1", "mean": 4.56, "tensor": [[4.92, 0.07, -0.49], [0.21, 5.0, -0.39], [0.15, -0.23, 3.76]]}, {"site": "Mo2", "mean": 4.4, "tensor": [[4.52, -0.29, -0.14], [0.09, 4.53, 0.07], [-0.13, -0.08, 4.16]]}, {"site": "O1", "mean": -1.89, "tensor": [[-2.1, 1.27, -0.02], [1.36, -2.76, 0.12], [-0.03, -0.03, -0.81]]}, {"site": "O2", "mean": -2.13, "tensor": [[-2.2, -0.01, -1.09], [-0.12, -1.61, 0.28], [-0.92, 0.24, -2.57]]}, {"site": "O3", "mean": -1.45, "tensor": [[-1.24, 0.32, -0.73], [0.23, -0.98, 0.59], [-0.71, 0.36, -2.12]]}, {"site": "O4", "mean": -1.58, "tensor": [[-1.53, -0.39, 0.98], [-0.42, -1.05, 0.47], [1.01, 0.68, -2.15]]}, {"site": "O5", "mean": -2.08, "tensor": [[-2.05, -0.82, -0.63], [-0.8, -2.67, -0.77], [-0.58, -0.57, -1.51]]}, {"site": "O6", "mean": -2.04, "tensor": [[-2.74, -0.44, 1.28], [-0.58, -1.78, 0.38], [1.0, 0.25, -1.61]]}, {"site": "O7", "mean": -1.55, "tensor": [[-1.29, -0.8, -0.09], [-0.81, -2.3, -0.45], [-0.2, -0.36, -1.06]]}, {"site": "O8", "mean": -1.93, "tensor": [[-2.47, 0.97, 0.94], [1.07, -1.89, -0.48], [0.76, -0.48, -1.41]]}]}, "structure": {"cell": {"a": 5.286, "b": 6.914, "c": 10.677, "alpha": 93.98, "beta": 103, "gamma": 112.46}, "sites": [["K", "2i", 0.19, 0.3055, 0.0567], ["Gd", "2i", 0.3075, 0.1866, 0.4382], ["Mo", "2i", 0.0424, 0.4279, 0.6714], ["Mo", "2i", 0.4249, 0.0618, 0.7832], ["O", "2i", 0.0544, 0.3573, 0.306], ["O", "2i", 0.175, 0.0595, 0.6295], ["O", "2i", 0.2387, 0.4102, 0.8185], ["O", "2i", 0.2544, 1.0018, 0.9042], ["O", "2i", 0.2727, 0.8124, 0.4147], ["O", "2i", 0.2827, 0.4831, 0.5679], ["O", "2i", 0.2882, 0.6945, 0.1579], ["O", "2i", 0.4301, 0.1267, 0.2493]], "relaxed_in": "r²SCAN", "starting_structure": "a calculated one from the Materials Project"}, "ground_state": {"method": "r²SCAN", "program": "dft", "energy_above_hull_meV_per_atom": 0, "magnetic_order": "antiferromagnetic", "kind_of_order_is_decided_in_this_method": false}, "notes_on_the_results": {"notes": ["The remaining notes are on the crystal's structure and ground state.", "The magnetic order is undecided, since the lowest states are too close to rank with confidence."]}, "run_times": {"this_property": ["HSE06 single point (24 atoms, 12 k-points, spin-polarised): 47 s on 16 vCPUs (AMD EPYC).", "HSE06 DFPT permittivity and Born charges with their ground state (24 atoms, 12 k-points, further k-points of its own for the field's response, spin-polarised): 6.3 min on 32 vCPUs (AMD EPYC).", "Together these used 3.6 vCPU-hours."]}}